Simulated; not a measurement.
{"formula": "KCrUO6(NO3)", "space_group": "P2_1/c", "property": "effective masses", "method": {"name": "r²SCAN without spin–orbit coupling or phonons, as the bare bands' conductivity masses, averaged over each edge's carriers at 300 K", "program": "The DFT code and BoltzTraP2 26.3.1"}, "notes": ["A carrier's mass is the harmonic mean over directions.", "The distance to the next band is the least at one k-point, among the states within 0.1 eV of the edge.", "A density-of-states mass gives the effective density of states at 300 K, and can lie under the conductivity mass where a band isn't parabolic.", "Values are capped at 50 mₑ. A heavier mass is only rough, and the interpolation's noise can make it far too light.", "In reality an actinide's 5f bands are much changed by spin–orbit coupling and by correlation, which are left out, so the figures for any edge that is made of them are only a rough guide.", "Coordinates of k are in the reciprocal axes of the conventional cell.", "The remaining notes are on the crystal's structure and ground state.", "Where empty 5f levels set the gap, that in r²SCAN can be far narrower than a hybrid functional's, and we haven't tested it against measurement.", "With spin–orbit coupling a gap in r²SCAN is usually too narrow, so it needn't be nearer the real one than the gap without."], "caution": "Some of these results are doubtful; see the notes after them.", "structure": {"cell": {"a": 10.026, "b": 7.225, "c": 14.292, "beta": 125.16}, "sites": [["K", "4e", 0.1831, 0.0545, 0.1849], ["Cr", "4e", 0.3618, 0.5681, 0.312], ["U", "4e", 0.3149, 0.7038, 0.0389], ["N", "4e", 0.1223, 0.133, 0.4229], ["O", "4e", 0.0362, 0.235, 0.8719], ["O", "4e", 0.1278, 0.6703, 0.4731], ["O", "4e", 0.1702, 0.0231, 0.378], ["O", "4e", 0.1714, 0.0929, 0.5249], ["O", "4e", 0.2321, 0.0933, 0.7666], ["O", "4e", 0.3218, 0.6972, 0.2021], ["O", "4e", 0.3529, 0.6993, 0.4029], ["O", "4e", 0.4529, 0.5232, 0.624], ["O", "4e", 0.4984, 0.0778, 0.3885]], "relaxed_in": "r²SCAN", "starting_structure": "a calculated one from the Materials Project"}, "values": {"electron_mass_mₑ": 12, "electron_masses_by_direction_mₑ": {"along c": 7.7, "along b": 8.3, "normal to the bc plane": "over 50"}, "electron_density_of_states_mass_mₑ": 13, "effective_density_of_conduction_states_at_300_K_per_cm3": 1.2e+21, "conduction_bottom_at": "near k = (0.17, 0.37, 0)", "distance_to_the_next_conduction_band_eV": 0.0, "hole_mass_mₑ": 8.2, "hole_masses_by_direction_mₑ": {"along c": 6.8, "along b": 7.0, "normal to the bc plane": 14}, "hole_density_of_states_mass_mₑ": 5.4, "effective_density_of_valence_states_at_300_K_per_cm3": 3.2e+20, "valence_top_at": "Γ", "distance_to_the_next_valence_band_eV": 0.0}, "ground_state": {"method": "r²SCAN", "program": "dft", "energy_above_hull_meV_per_atom": 0, "magnetic_order": "none"}, "notes_on_the_results": {"notes": ["Electrons, whose edge lies at a point near k = (0.17, 0.37, 0): 7.71 mₑ along c, 8.35 along b and over 960 normal to the bc plane, with a harmonic mean of 12.0. Their density-of-states mass, with all bands and valleys, is 13.1 mₑ. At the edge's own wavevector, the next band lies 0.04 eV higher. Among the states within 0.1 eV of the edge, that vertical distance falls to zero.", "The remaining notes are on the crystal's structure and ground state.", "The ground state's band edges weren't searched for again with spin–orbit coupling, so its gap with that may be too wide."], "on_the_method": {"known_error": "We have no test on bands as narrow as its electrons' and holes', whose masses depend strongly on the functional, and whose real carriers often hop as small polarons."}}, "run_times": {"this_property": ["r²SCAN single point with band energies, 6 runs (52 atoms, 12 k-points): from 11 s (bands at 1 k-point) to 2.1 min (bands at 320 k-points) on 16 vCPUs (AMD EPYC), summing to 5.7 min.", "BoltzTraP2, band interpolation and Boltzmann transport (52 atoms, 26 bands, 152 irreducible k-points): 5 s on 4 vCPUs (Intel Xeon).", "Together these used 92 vCPU-minutes."]}}